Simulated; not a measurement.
{"formula": "Ba2Pt6AlGe", "space_group": "C2/m", "property": "electric field gradients and quadrupole couplings", "method": {"name": "r²SCAN", "program": "dft", "known_error": "These runs use's own PAW data, which differ from the ground state's."}, "notes": ["The gradients are for atoms at rest. Vzz is the tensor's principal value of largest size. A coupling is the size of eQVzz/h, for the isotope's tabulated quadrupole moment Q (Stone, IAEA, INDC(NDS)-0833, 2021). A site's number counts its element's sites in the structure's order.", "Spin–orbit coupling is left out, which can move the gradients at and beside Pt. In our tests it moved some heavy elements' by next to nothing, and Bi's in Bi₂Se₃ by over half."], "caution": "Some of these results are doubtful; see the notes after them.", "structure": {"cell": {"a": 12.425, "b": 5.658, "c": 8.224, "beta": 130.73}, "sites": [["Ba", "4i", 0.2536, 0, 0.8157], ["Pt", "4i", 0.2478, 0, 0.3674], ["Pt", "8j", 0.0337, 0.2455, 0.2884], ["Al", "2a", 0, 0, 0], ["Ge", "2d", 0, 0.5, 0.5]], "relaxed_in": "r²SCAN", "starting_structure": "a calculated one from the Alexandria database"}, "values": {"sites": {"Ba": {"Vzz_1e21_V_per_m2": 4.39, "asymmetry": 0.67, "isotope": "137Ba", "quadrupole_coupling_size_MHz": 25.0, "highest_NQR_line_MHz": 13.4}, "Pt1": {"Vzz_1e21_V_per_m2": -23.1, "asymmetry": 0.13, "Vzz_axis": "at 23° to its shortest bond (to Al)"}, "Pt2": {"Vzz_1e21_V_per_m2": -24.7, "asymmetry": 0.32, "Vzz_axis": "at 31° to its shortest bond (to Ge)"}, "Al": {"Vzz_1e21_V_per_m2": -4.3, "asymmetry": 0.12, "isotope": "27Al", "quadrupole_coupling_size_MHz": 15.2, "highest_NQR_line_MHz": 4.56}, "Ge": {"Vzz_1e21_V_per_m2": -9.21, "asymmetry": 0.01, "isotope": "73Ge", "quadrupole_coupling_size_MHz": 43.6, "highest_NQR_line_MHz": 7.27}}}, "ground_state": {"method": "r²SCAN", "program": "dft", "energy_above_hull_meV_per_atom": 67, "magnetic_order": "none"}, "notes_on_the_results": {"notes": ["By Löwdin's projections in the DFT code, Pt1's d orbitals hold 9.09 electrons, and dxy + dx²−y² − (dxz + dyz)/2 − dz² is +0.20, with z along the axis of Vzz; Pt2's d orbitals hold 9.10 electrons, and dxy + dx²−y² − (dxz + dyz)/2 − dz² is +0.18, with z along the axis of Vzz. These counts move charge from anions to cations, so they compare only between sites with like neighbours, and to about 0.03 electron. A positive imbalance makes Vzz more positive, but uneven p orbitals, which aren't counted, often outweigh it.", "The gradient at Pt1 and Pt2 is what is left of large parts that cancel.", "At Ba, Al and Ge, a coarser mesh of k-points may change the gradient by up to a quarter, or by 0.04 × 10²¹ V/m² where it is small.", "We haven't compared a gradient at Pt1 and Pt2 with measurement, so the known error doesn't cover it."]}, "run_times": {"this_property": ["r²SCAN single point with electric field gradients (10 atoms, 2,025 k-points): 62 s on 16 vCPUs (Intel Xeon).", "r²SCAN single point with electric field gradients on a coarser k-mesh as a check (10 atoms, 900 k-points): 52 s on 4 vCPUs (Intel Xeon).", "r²SCAN single point (10 atoms, 486 k-points): 21 s on 16 vCPUs (AMD EPYC).", "Together these used 26 vCPU-minutes."]}}